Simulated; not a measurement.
{"formula": "Fr2GeF6", "space_group": "P-3m1", "property": "refractive index and optical absorption", "method": {"name": "r²SCAN by independent particles, moved to HSE06's gap, without excitons, local fields, phonons or spin–orbit coupling", "program": "dft", "known_error": "In our tests on 54 crystals with direct gaps over 1.2 eV, it missed the refractive index measured below the gap by 3% on average, while Abbe numbers were about a quarter too high, and absorption near the edge was often only half the measured."}, "notes": ["The onsets rest on HSE06's gap, which is too narrow in such halides, and leave out excitons, which lower a real edge and so take back part of that error. In our tests on five, that gap lay from 1.5 eV under the measured edge of absorption to 0.3 above it.", "The remaining notes are on the crystal's structure and ground state.", "Nearly all the compounds of Fr from which the hull is built are copies of like elements' compounds, so a missing competing phase is likelier than usual.", "The gap of a halide in r²SCAN is typically 25 to 35% too narrow, by our tests.", "With spin–orbit coupling a gap in r²SCAN is usually too narrow, so it needn't be nearer the real one than the gap without."], "caution": "Some of these results are doubtful; see the notes after them.", "structure": {"cell": {"a": 6.276, "c": 5.084}, "sites": [["Fr", "2d", "1/3", "2/3", 0.3012], ["Ge", "1a", 0, 0, 0], ["F", "6i", 0.1374, 0.8626, 0.7986]], "relaxed_in": "r²SCAN", "starting_structure": "a guess, made by putting other elements into another crystal's structure, with its cell estimated from like compounds, by learned potentials and a fit to DFT's volumes"}, "values": {"refractive_index_at_long_wavelengths": 1.52, "electronic_permittivity": 2.3, "refractive_index_at_589_nm": 1.53, "refractive_index_at_589_nm_by_polarisation": {"across c": 1.53, "along c": 1.52}, "birefringence_at_long_wavelengths": 0.008, "birefringence_at_589_nm": 0.008, "abbe_number": 92, "onset_of_direct_absorption_at_1_per_μm_eV": 8.48, "onset_above_band_gap_eV": 0.28, "onset_of_direct_absorption_at_10_per_μm_eV": 9.1, "direct_absorption_at_589_nm_per_μm": 0, "efficiency_of_an_ideal_solar_cell_0.5_μm_thick_by_direct_absorption_percent": 0.0}, "ground_state": {"method": "r²SCAN", "program": "dft", "energy_above_hull_meV_per_atom": 10, "magnetic_order": "none"}, "notes_on_the_results": {"notes": ["Every transition is moved up by 1.32 eV, which makes the least direct gap 8.20 eV, as in HSE06. That is also its band gap.", "The transition across r²SCAN's least direct gap, at Γ, is forbidden or nearly so: its Kane energy 2|p|²/m is under 0.01 eV. The first transition at that point whose mean Kane energy is 1 eV or more lies 0.27 eV higher.", "The polarisations' onsets lie close together: their spread, from where one reaches 1 per μm to where all do, is 0.07 eV.", "Up to 15 eV, the mean ε₂, smoothed by 0.1 eV, has peaks of 1.5 at 10.2 eV and 3.0 at 12.5 eV.", "Spin–orbit coupling, which is left out, narrows the least direct gap by 0.53 eV, and may move the onsets by as much.", "The remaining notes are on the crystal's structure and ground state.", "The crystal lies 10 meV per atom above another structure of this formula, one built by analogy with a form of Cs₂GeF₆, in space group Fm-3m."]}, "run_times": {"this_property": ["HSE06 single point with band energies (9 atoms, 36 k-points, bands at 2 k-points): 24 s on 16 vCPUs (Intel Xeon).", "r²SCAN single point with independent-particle optics, 2 runs (9 atoms, 150 k-points): 19 s (1 k-point for the optics, 25 empty bands) and 5.0 min (40 empty bands, k·p interpolation between the k-points) on 4 vCPUs (Intel Xeon).", "Together these used 28 vCPU-minutes."]}}